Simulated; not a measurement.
{"formula": "BaGe4O9", "space_group": "P321", "property": "surface energy and band edges", "of": {"face": "(1 1 -2 0)", "terminations": ["6 O, with 3 Ba at 0.66 Å beneath it as cut", "Ge3O6, with O at 0.26 Å beneath it as cut"]}, "method": {"name": "r²SCAN on a slab", "program": "dft"}, "notes": ["The cut breaks 10.4 Ba–O (2.73 to 3.22 Å) and 6.3 Ge–O (1.87 to 1.90 Å) bonds per nm², for the two new faces together.", "The slab's two sides differ, so its energy and stress are their means, and any pair of numbers is in the order of the terminations.", "The slab is bare and stoichiometric. A learned potential (PET-OMat) chose its cut.", "The remaining notes are on the crystal's structure and ground state.", "The gap in r²SCAN is typically 20 to 30% too narrow, by our tests."], "caution": "Some of these results are doubtful; see the notes after them.", "values": {"mean_surface_energy_J_per_m2": null, "ionisation_energy_eV": null, "electron_affinity_eV": null}, "structure": {"cell": {"a": 11.65, "c": 4.755}, "sites": [["Ba", "3e", 0.332, 0, 0], ["Ge", "1a", 0, 0, 0], ["Ge", "2d", "1/3", "2/3", 0.101], ["Ge", "3f", 0.821, 0, 0.5], ["Ge", "6g", 0.1498, 0.6625, 0.5916], ["O", "3f", 0.5179, 0, 0.5], ["O", "6g", 0.0636, 0.1518, 0.2352], ["O", "6g", 0.1115, 0.7868, 0.6916], ["O", "6g", 0.182, 0.5884, 0.8752], ["O", "6g", 0.2502, 0.5137, 0.3256]], "relaxed_in": "r²SCAN", "starting_structure": "a calculated one from the Materials Project", "slab": {"atoms": 126, "thickness_A": 17.5, "surface_cell": {"a": 4.76, "b": 20.18, "gamma": 90.0}}}, "ground_state": {"method": "r²SCAN", "program": "dft", "energy_above_hull_meV_per_atom": 0, "magnetic_order": "none"}, "notes_on_the_results": {"notes": ["As cut, the slab has an electric field inside, from a polar cut or from charge that passes between its sides, and it wasn't relaxed. Another termination of this face needn't have one. Such a field tilts a slab's levels, and makes its energy depend on its thickness. So its figures are unreliable, and none is given as a value."], "on_the_method": {"known_error": "None applies, since it gives no value."}}, "run_times": {"this_property": ["The learned potential PET-OMat, first guess at the structure, which DFT may not use (42 atoms): 12 s on 4 vCPUs (AMD EPYC).", "The learned potential PET-OMat, screening and relaxations of candidate slabs, 6 runs: from 2.6 min (at most 128 atoms, 1 face) to 8.7 min (at most 128 atoms, 9 faces) on 16 vCPUs, summing to 27 min.", "r²SCAN single point, 21 runs: from 59 s (84 atoms, 6 k-points, cell with vacuum) to 73 min (126 atoms, 25 k-points, cell with vacuum) on 16 vCPUs, summing to 5.2 h.", "r²SCAN single point, 5 runs (42 atoms): from 43 s (25 k-points) to 73 s (30 k-points) on 4 vCPUs (AMD EPYC), summing to 5.0 min.", "r²SCAN single point, 9 runs (cell with vacuum): from 13 min (126 atoms, 36 k-points) to 2.4 h (210 atoms, 25 k-points) on 32 vCPUs (AMD EPYC), summing to 11 h.", "r²SCAN relaxation in a fixed cell, 7 runs (cell with vacuum): from 5.7 min (84 atoms, 8 k-points, 6 steps) to 68 min (126 atoms, 12 k-points, 5 steps) on 16 vCPUs (AMD EPYC), summing to 4.5 h.", "r²SCAN relaxation in a fixed cell, 2 runs (cell with vacuum): 58 min (126 atoms, 4 k-points, 27 steps) and 4.0 h (210 atoms, 12 k-points, 10 steps) on 32 vCPUs (AMD EPYC).", "r²SCAN single point with band energies, 2 runs (126 atoms, 10 k-points, bands at 22 k-points, cell with vacuum): 25 to 37 min each on 16 vCPUs (Intel Xeon).", "r²SCAN single point with band energies, 2 runs (42 atoms, bands at 1 k-point): 49 s (16 k-points) and 69 s (20 k-points) on 4 vCPUs (Intel Xeon).", "r²SCAN single point with band energies (210 atoms, 25 k-points, bands at 14 k-points, cell with vacuum): 2.8 h on 32 vCPUs (AMD EPYC).", "HSE06 single point with band energies (42 atoms, 16 k-points, bands at 1 k-point): 2.8 min on 16 vCPUs (Intel Xeon).", "HSE06 single point, 2 runs (84 atoms, 6 k-points, cell with vacuum): 80 min to 2.0 h each on 16 vCPUs.", "HSE06 single point (126 atoms, 4 k-points, cell with vacuum): 7.5 h on 32 vCPUs (Intel Xeon).", "Together these used 1061 vCPU-hours.", "These runs were for 8 cuts of its faces together."]}}